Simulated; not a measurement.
{"molecule": "CuH2", "what": "How copper dihydride ionises, takes up an electron and breaks into ions, in the gas", "formula": "H2Cu", "about": "Each species is calculated as one molecule in vacuum, in its lowest form found. Molecules are chosen to fill series, and some have never been made.", "series": ["The ions of MH2, in the gas", "The ions of CuHX, in the gas", "The ions of CuX2, in the gas", "The ions of CuH₂₋ₙFₙ, in the gas", "The ions of CuH₂₋ₙClₙ, in the gas", "The ions of CuH₂₋ₙ(acac)ₙ, in the gas", "The ions of CuH₂₋ₙ(hfac)ₙ, in the gas", "The ions of CuH₂₋ₙ(dmap)ₙ, in the gas", "Ions by the loss of H from MH2, in the gas", "Ions by the loss of H from CuHX, in the gas", "Ions by the loss of X from CuHX, in the gas", "Ions by the loss of X from CuX2, in the gas"], "method": {"program": "PySCF 2.15.1, with density fitting. Our own code converges most of its orbitals, by direct minimisation, moves the atoms, and does some of its sums in a faster order.", "structures": "Relaxed in ωB97X-D3(BJ) and def2-TZVP (def2-SVP on C and H past 12 atoms), with core potentials beyond Kr, and with diffuse s and p functions for an anion. Differences of its forces gave the harmonic vibrations. Hirshfeld's charges and spins rest on spherical, spin-restricted Hartree–Fock atoms in their ground configurations, with fractional fillings.", "search": "A neutral's shapes, conformers and spins were searched with the learned potential OrbMol-v2, and then with DFT. Each ion was relaxed in its likely spins, first in def2-SVP, from the neutral's structure, from forms that the potential proposed and, with up to 8 atoms, from stretched and bent ones. It's the lowest form that any start reached, even if its bonds changed. Other isomers weren't searched for, and may lie lower.", "energies": "Differences of single points on those structures, with all electrons and scalar relativity (X2C), in x2c-TZVPPall with diffuse s, p and d functions (on H, x2c-TZVPall with a diffuse s). Each electronic state is the lowest found in ωB97X-D3(BJ), and the other methods start from it. Open shells are unrestricted, and so is a singlet where that was found to lower it. The main method is ωB97M-V, whose VV10 term is added after convergence, and B2GP-PLYP is a double hybrid. Each species has the spin that is lowest in ωB97M-V, unless all three other functionals put another lower. PBE0, and r²SCAN more so, tend to spread a hole or an extra electron too widely, which makes such ions too stable. An anion counts only if it holds its electron, in ωB97M-V and at its own structure, since the energy of one that doesn't depends on the basis.", "CCSD(T)": "On BHandHLYP's determinant of the same state, in x2c-QZVPPall with diffuse s to f functions (on H, x2c-TZVPPall with diffuse s and p). The empty orbitals are cut to the natural ones with fillings over about 10⁻⁴, and MP2 adds the rest. The valence is correlated, with the outer core of groups 1 to 12 and the filled d shell of groups 13 and 14. It isn't extrapolated to a complete basis.", "shared_terms": "Every method's value includes the same spin–orbit shift, from two-component X2C with Boettger's screening, in a split-valence basis, with 30% exact and 70% non-collinear Slater exchange, whose spin part is scaled where a transition metal's spin would otherwise change. In tests that scaling itself lowered a state by up to 0.14 eV (2% of an ionisation energy), and which states had it isn't recorded. The shift can also miss much of a degenerate level's lowering, which matters most in small radicals of heavy metals. Adiabatic values and thresholds are for 0 K, with the same unscaled zero-point energies. Vertical ones have none. An affinity is positive where the anion lies below the neutral.", "neutrals_whose_search_was_refined_in_PBE0-D3(BJ)_in_dft": ["CuH"]}, "checks_against_measurements": ["On 24 measured vertical ionisation energies of transition metals' compounds (d⁰ and d¹⁰ halides and oxides, metallocenes and two carbonyls), ωB97M-V is off by a mean of 0.22 eV (2.3%), which passes the limit of 5% that was set beforehand, as do its trends. It had no case like this one, so this counts as unchecked.", "On 23 measured adiabatic ionisation energies of transition metals' compounds (small oxides, carbonyls, Cp compounds and three monofluorides), ωB97M-V is off by a mean of 0.22 eV (2.9%), which passes the limit of 5% that was set beforehand, as do its trends. It had no case like this one, so this counts as unchecked.", "On 36 measured adiabatic electron affinities of transition metals' compounds (mostly oxides and carbonyls, with only two halides), ωB97M-V is off by a mean of 0.20 eV (9.8%), which passes the limit of 12% that was set beforehand, as do its trends. It had no case like this one, so this counts as unchecked.", "On 14 measured vertical detachment energies (two thirds of them of metal halides' closed-shell anions), ωB97M-V is off by a mean of 0.13 eV (2.7%), but that is too few to judge. It gave no value for 1 more. Its mean signed error is -2.0%, and its largest is 0.22 eV. Its differences between related molecules are 17% off, and 5 of the 5 that are clearly not zero have the right sign. The other methods' mean errors are PBE0-D3(BJ) 11.1% on 14, r²SCAN-D4 15.0% on 14, B2GP-PLYP-D3(BJ) 5.4% on 14, CCSD(T) 1.2% on 14.", "On 16 measured thresholds of dissociative ionisation (of halomethanes, three hydrides and three carbonyls), ωB97M-V is off by a mean of 0.25 eV (2.1%), which passes the limit of 3% that was set beforehand, as do its trends. It had no case like this one, so this counts as unchecked.", "Vertical affinities and the other thresholds have no check of their own."], "check_of_the_search": "120 of these molecules, of up to 25 atoms, were drawn at random and calculated again from other starts, with twice the search. Of 63 main-group ones, 59 kept their ionisation energies and adiabatic affinity within 0.05 eV (about 0.5% of an ionisation energy), and in 1 a value changed by over 0.2 eV or only one search found the ion. Of 57 with a transition metal, 54 kept their ionisation energies and adiabatic affinity within 0.05 eV (about 0.5% of an ionisation energy), and in none a value changed by over 0.2 eV or only one search found the ion.", "check_in_a_second_code": "Psi4 1.11 repeated ωB97M-V's single points for 56 small molecules drawn at random, from its own first guess and with no search for the electronic state. Of 99 adiabatic ionisation energies and affinities, 88 agree within 0.02 eV (about 0.2% of an ionisation energy, or 1% of an affinity), and 9 differ by over 0.1 eV. In 8 of those Psi4's total energies are the higher, as they would be if it stopped in a higher state. The median difference is 0.3 meV. ", "doubts": ["Some of these results are doubtful; see the notes after them."], "ionisation": {"vertical_ionisation_energy": {"eV": {"ωB97M-V": 9.87, "PBE0-D3(BJ)": 9.85, "r²SCAN-D4": 9.83, "B2GP-PLYP-D3(BJ)": 9.25, "CCSD(T)": 9.54}, "agreement": "They agree on its sign, and span 0.62 eV (6% of ωB97M-V's).", "of_which_eV": {"spin–orbit": 0.0}}, "adiabatic_ionisation_energy": {"the_ion_is": "rearranged", "eV": {"ωB97M-V": 6.65, "PBE0-D3(BJ)": 6.82, "r²SCAN-D4": 7.33, "B2GP-PLYP-D3(BJ)": 5.95, "CCSD(T)": 6.52}, "agreement": "They agree on its sign, and span 1.38 eV (21% of ωB97M-V's).", "of_which_eV": {"zero-point": 0.09, "spin–orbit": 0.0}}, "the_ion's_relaxation_from_the_neutral's_structure_in_ωB97M-V_eV": -3.32, "the_orbital_that_is_emptied_in_ωB97M-V": {"percent_on": {"H 1s": 69, "Cu 3d": 24, "beyond the free atoms' filled and partly filled shells": 5}, "rms_radius_Å": 1.5, "note": "One of the two states is a broken-symmetry singlet, which can make this orbital too local.", "without_that_electron_it_is_a": "singlet"}, "notes": ["CuH2⁺ has 1 new H–H contact at a bonding distance (0.78 Å).", "A spectrum is unlikely to show the adiabatic value, since that form is so unlike the neutral, and a barrier may lie between them.", "In the search's def2-SVP, the lowest form with the neutral's bonds is a triplet 4.0 eV higher, which may not be a minimum."]}, "attachment": {"vertical_electron_affinity": {"eV": {"ωB97M-V": 1.63, "PBE0-D3(BJ)": 1.5, "r²SCAN-D4": 1.49, "B2GP-PLYP-D3(BJ)": 2.29, "CCSD(T)": 1.78}, "agreement": "They agree on its sign, and span 0.80 eV (49% of ωB97M-V's).", "of_which_eV": {"spin–orbit": 0.0}}, "adiabatic_electron_affinity": {"eV": {"ωB97M-V": 2.49, "PBE0-D3(BJ)": 2.37, "r²SCAN-D4": 2.33, "B2GP-PLYP-D3(BJ)": 3.16, "CCSD(T)": 2.59}, "agreement": "They agree on its sign, and span 0.83 eV (33% of ωB97M-V's).", "of_which_eV": {"zero-point": -0.01, "spin–orbit": 0.0}}, "anion's_vertical_detachment_energy": {"eV": {"ωB97M-V": 2.7, "PBE0-D3(BJ)": 2.61, "r²SCAN-D4": 2.73, "B2GP-PLYP-D3(BJ)": 3.29, "CCSD(T)": 2.87}, "agreement": "They agree on its sign, and span 0.68 eV (25% of ωB97M-V's).", "of_which_eV": {"spin–orbit": -0.01}}, "the_ion's_relaxation_from_the_neutral's_structure_in_ωB97M-V_eV": -0.88, "the_extra_electron's_orbital_in_the_relaxed_anion_in_ωB97M-V": {"percent_on": {"Cu 3d": 61, "Cu 4s": 32, "H 1s": 7}, "rms_radius_Å": 1.3, "without_that_electron_it_is_a": "doublet"}}, "breaking": {"a_threshold_is": "The least energy that an electron has to bring, for two parts at rest in their lowest forms. An ion can appear later than that, since no barrier or rate of breaking is calculated, and attachment happens only at the molecule's resonances, which aren't calculated either. A negative threshold means that the step gives out energy. To break a bond into neutrals or an ion pair, an electron usually has to excite the molecule first, which can take several eV more than the energy given. Only the breaks that are listed were calculated, and another, such as one within a ligand or the loss of H2 or HX, may need less.", "breaks": [{"parts": [{"species": "CuH", "name": "copper monohydride", "spins": {"CuH": "singlet", "CuH⁺": "doublet", "CuH⁻": "doublet"}, "in_ωB97M-V_eV": {"adiabatic ionisation energy": 9.38, "adiabatic electron affinity": 0.32}}, {"species": "H", "name": "hydrogen atom", "spins": {"H": "doublet", "H⁺": "singlet", "H⁻": "singlet"}, "in_ωB97M-V_eV": {"adiabatic ionisation energy": 13.45, "adiabatic electron affinity": 0.76}}], "thresholds": [{"bond dissociation energy at 0 K": "CuH2 → CuH + H", "eV": {"ωB97M-V": 1.31, "PBE0-D3(BJ)": 1.32, "r²SCAN-D4": 1.61, "B2GP-PLYP-D3(BJ)": 0.59, "CCSD(T)": 1.21}, "agreement": "They agree on its sign, and span 1.02 eV (78% of ωB97M-V's).", "of_which_eV": {"zero-point": -0.14, "spin–orbit": 0.0}}, {"dissociative ionisation": "e⁻ + CuH2 → CuH⁺ + H + 2 e⁻", "eV": {"ωB97M-V": 10.69, "PBE0-D3(BJ)": 10.69, "r²SCAN-D4": 11.06, "B2GP-PLYP-D3(BJ)": 10.59, "CCSD(T)": 10.69}, "agreement": "They agree on its sign, and span 0.47 eV (4% of ωB97M-V's).", "of_which_eV": {"zero-point": -0.16, "spin–orbit": 0.0}, "dissociation_energy_of_CuH2⁺_into_these_in_ωB97M-V_eV": 4.04}, {"dissociative ionisation": "e⁻ + CuH2 → CuH + H⁺ + 2 e⁻", "eV": {"ωB97M-V": 14.76, "PBE0-D3(BJ)": 14.96, "r²SCAN-D4": 15.21, "B2GP-PLYP-D3(BJ)": 14.17, "CCSD(T)": 14.81}, "agreement": "They agree on its sign, and span 1.04 eV (7% of ωB97M-V's).", "of_which_eV": {"zero-point": -0.14, "spin–orbit": 0.0}, "dissociation_energy_of_CuH2⁺_into_these_in_ωB97M-V_eV": 8.11}, {"dissociative attachment": "e⁻ + CuH2 → CuH⁻ + H", "eV": {"ωB97M-V": 0.98, "PBE0-D3(BJ)": 0.86, "r²SCAN-D4": 1.03, "B2GP-PLYP-D3(BJ)": 0.23, "CCSD(T)": 0.81}, "agreement": "They agree on its sign, and span 0.80 eV (82% of ωB97M-V's).", "of_which_eV": {"zero-point": -0.17, "spin–orbit": 0.0}, "dissociation_energy_of_CuH2⁻_into_these_in_ωB97M-V_eV": 3.48}, {"dissociative attachment": "e⁻ + CuH2 → CuH + H⁻", "eV": {"ωB97M-V": 0.55, "PBE0-D3(BJ)": 0.74, "r²SCAN-D4": 0.93, "B2GP-PLYP-D3(BJ)": 0.08, "CCSD(T)": 0.49}, "agreement": "They agree on its sign, and span 0.85 eV (155% of ωB97M-V's).", "of_which_eV": {"zero-point": -0.14, "spin–orbit": 0.0}, "dissociation_energy_of_CuH2⁻_into_these_in_ωB97M-V_eV": 3.04}, {"ion pair": "e⁻ + CuH2 → CuH⁺ + H⁻ + e⁻", "eV": {"ωB97M-V": 9.92, "PBE0-D3(BJ)": 10.11, "r²SCAN-D4": 10.38, "B2GP-PLYP-D3(BJ)": 10.08, "CCSD(T)": 9.97}, "agreement": "They agree on its sign, and span 0.46 eV (5% of ωB97M-V's).", "of_which_eV": {"zero-point": -0.16, "spin–orbit": 0.0}}]}], "notes": ["In ωB97M-V the lowest dissociative ionisation here is e⁻ + CuH2 → CuH⁺ + H + 2 e⁻, at 10.69 eV. It's the lowest in the other methods too.", "In ωB97M-V the lowest dissociative attachment here is e⁻ + CuH2 → CuH + H⁻, at 0.55 eV. It's the lowest in the other methods too."]}, "structures": [{"species": "CuH2", "spin": "doublet", "⟨S²⟩_in_ωB97M-V": 0.76, "starts_relaxed": {"by the learned potential": 8, "by DFT": 5}, "in_ωB97X-D3(BJ)": {"parts": [{"part": "Cu", "count": 1, "Hirshfeld_charge_e": 0.32, "Hirshfeld_spin": 0.54}, {"part": "H", "count": 2, "distances_Å": {"Cu–H": 1.518}, "Hirshfeld_charge_e": -0.16, "Hirshfeld_spin": 0.23}], "angles_degrees": {"H–Cu–H": [121]}, "zero_point_energy_eV": 0.257, "harmonic_wavenumbers_cm⁻¹": "638 1694 1821", "atoms_Å": "Cu 0.000 0.000 0.000; H -0.270 -1.489 0.120; H 1.202 0.626 0.685"}}, {"species": "CuH2⁺", "spin": "singlet", "spins_relaxed": ["singlet", "triplet"], "starts_relaxed": {"by the learned potential": 26, "by DFT": 8}, "in_ωB97X-D3(BJ)": {"parts": [{"part": "Cu", "count": 1, "Hirshfeld_charge_e": 0.84}, {"part": "H", "count": 2, "distances_Å": {"Cu–H": 1.786}, "Hirshfeld_charge_e": 0.08}], "angles_degrees": {"H–Cu–H": [25]}, "zero_point_energy_eV": 0.352, "harmonic_wavenumbers_cm⁻¹": "711 1075 3892", "atoms_Å": "Cu 0.000 0.000 0.000; H 0.865 -1.327 0.825; H 1.319 -0.708 0.975"}}, {"species": "CuH2⁻", "spin": "singlet", "spins_relaxed": ["singlet", "triplet"], "starts_relaxed": {"by the learned potential": 22, "by DFT": 8}, "in_ωB97X-D3(BJ)": {"parts": [{"part": "Cu", "count": 1, "Hirshfeld_charge_e": -0.28}, {"part": "H", "count": 2, "distances_Å": {"Cu–H": 1.581}, "Hirshfeld_charge_e": -0.36}], "angles_degrees": {"H–Cu–H": [180]}, "zero_point_energy_eV": 0.268, "harmonic_wavenumbers_cm⁻¹": "629 629 1466 1605", "atoms_Å": "Cu 0.000 0.000 0.000; H -0.881 -1.275 -0.312; H 0.881 1.275 0.313"}}], "notes_on_the_results": {"doubts": ["The double hybrid lies 0.72 eV outside the other functionals' range for CuH2 → CuH + H (and over 0.6 eV for the vertical electron affinity, the adiabatic electron affinity, the adiabatic ionisation energy and 1 more threshold). Either side may be wrong, as where one determinant describes a species badly.", "In ωB97M-V, CuH2⁺ at the neutral's structure is a mixture of spins (⟨S²⟩ is 0.30, against 0.00 for a pure singlet), and no energy is corrected for that."]}, "run_times": ["search over shapes, conformers and spins, with the learned potential OrbMol-v2 (3 atoms): 11 s on 4 vCPUs (Intel Xeon).", "ωB97X-D3(BJ) relaxations of a neutral species, with its vibrations, and its single points in four functionals and with spin–orbit coupling, and its ions at that structure, its Hartree–Fock orbitals and its dipole in small fields, in PySCF, 3 runs (1 to 3 atoms): 6 to 84 s each on 4 vCPUs (AMD EPYC).", "CCSD(T) in a quadruple-zeta basis, in PySCF, 3 runs (3 atoms): 13 to 51 s each on 8 vCPUs (AMD EPYC).", "search over the ions' shapes, conformers and spins, with the learned potential OrbMol-v2 (3 atoms): 20 s on 4 vCPUs (AMD EPYC).", "ωB97X-D3(BJ) relaxations of a cation, with its vibrations, and its single points in four functionals and with spin–orbit coupling, in PySCF, 3 runs (1 to 3 atoms): 4 to 58 s each on 4 vCPUs (AMD EPYC, Intel Xeon).", "ωB97X-D3(BJ) relaxations of an anion, with its vibrations, and its single points in four functionals and with spin–orbit coupling, in PySCF, 3 runs (1 to 3 atoms): 4 to 91 s each on 4 vCPUs (AMD EPYC).", "CCSD(T) in a quadruple-zeta basis, in PySCF, 6 runs (1 to 2 atoms): 4 to 52 s each on 4 vCPUs (AMD EPYC, Intel Xeon).", "a repeat of two charges' ωB97M-V single points, for the orbital between them, in PySCF (3 atoms): 13 s on 4 vCPUs (Intel Xeon)."]}